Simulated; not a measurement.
{"formula": "KLi6BiO6", "space_group": "R-3m", "property": "Seebeck coefficient against doping and temperature", "of": {"carriers": "electrons"}, "method": {"name": "Boltzmann equation at a constant relaxation time, on r²SCAN's bands with spin–orbit coupling", "program": "The DFT code and BoltzTraP2 26.3.1", "known_error": "In our only tests with gaps over 1 eV in r²SCAN, on three oxides and TiCoSb, whose gaps reach 2.2 eV, it fell short of all 14 measured coefficients, typically by a third."}, "notes": ["BoltzTraP2 interpolated the bands from 181 k-points that symmetry leaves distinct, and misses further points near the edges by about 1 meV.", "Each mass is that of one parabolic band with as many electrons and the same conductivity or Seebeck coefficient.", "The values without an axis are for grains of all orientations side by side.", "While one sign of carrier conducts, the coefficient depends on how the relaxation time changes with energy, and not on its length. The second set of values has scattering in proportion to the density of states, which in doped crystals missed measurements by more, nearly always falling short, and sometimes had the wrong sign.", "The highest power factor is sought among the dopings of 10¹⁷ to 10²¹ per cm³ that give the coefficient the carriers' own sign, and leave the Fermi level within 0.5 eV of the gap.", "Doping only moves the Fermi level in the static crystal's bands, which is crude at 10²¹ per cm³. Phonon drag and polarons are left out, and whether the crystal can be so doped or so heated isn't calculated.", "The remaining notes are on the crystal's structure and ground state.", "The gap in r²SCAN is typically 20 to 30% too narrow, by our tests."], "values": {"net_doping_per_cm3": [1e+18, 1e+19, 1e+20, 1e+21], "seebeck_coefficient_microvolt_per_K": {"300 K": [-417, -225, -76, -18], "600 K": [-509, -313, -136, -36], "900 K": [-564, -367, -181, -53]}, "seebeck_coefficient_with_scattering_by_density_of_states_microvolt_per_K": {"300 K": [-364, -178, -45, 5], "600 K": [-454, -259, -89, 8], "900 K": [-505, -308, -125, 5]}, "seebeck_coefficient_by_axis_microvolt_per_K": {"a": {"300 K": [-417, -225, -76, -18], "600 K": [-509, -313, -137, -36], "900 K": [-564, -367, -182, -52]}, "c": {"300 K": [-416, -224, -75, -18], "600 K": [-508, -312, -135, -35], "900 K": [-562, -366, -180, -54]}}, "conductivity_over_relaxation_time_1e18_per_ohm_m_s": {"300 K": [0.049, 0.49, 4.5, 28], "600 K": [0.046, 0.45, 4.2, 27], "900 K": [0.042, 0.42, 3.9, 25]}, "conductivity_over_relaxation_time_by_axis_1e18_per_ohm_m_s": {"a": {"300 K": [0.052, 0.51, 4.7, 30], "600 K": [0.048, 0.48, 4.5, 29], "900 K": [0.045, 0.44, 4.2, 27]}, "c": {"300 K": [0.044, 0.43, 3.9, 24], "600 K": [0.04, 0.4, 3.7, 23], "900 K": [0.037, 0.37, 3.5, 22]}}, "fermi_level_above_the_conduction_band_bottom_eV": {"300 K": [-0.06, 0.01, 0.13, 0.5], "600 K": [-0.18, -0.05, 0.11, 0.49], "900 K": [-0.32, -0.14, 0.08, 0.46]}, "conductivity_mass_in_electron_masses": {"300 K": [0.57, 0.58, 0.63, 1.0], "600 K": [0.62, 0.62, 0.66, 1.0], "900 K": [0.67, 0.67, 0.71, 1.1]}, "seebeck_mass_in_electron_masses": {"300 K": [0.55, 0.55, 0.57, 0.6], "600 K": [0.56, 0.56, 0.58, 0.59], "900 K": [0.58, 0.58, 0.59, 0.6]}, "highest_power_factor_over_relaxation_time_1e10_W_per_m_K2_s": {"300 K": 3.0, "600 K": 7.9, "900 K": 13}, "doping_at_that_power_factor_per_cm3": {"300 K": 3e+19, "600 K": 1e+20, "900 K": 2e+20}, "seebeck_coefficient_at_that_power_factor_microvolt_per_K": {"300 K": -136, "600 K": -139, "900 K": -149}, "gap_of_these_bands_eV": 2.36}, "structure": {"cell": {"a": 8.399, "c": 7.287}, "sites": [["K", "3a", 0, 0, 0], ["Li", "18g", 0.3448, 0, 0.5], ["Bi", "3b", 0, 0, 0.5], ["O", "18h", 0.1237, 0.8763, 0.6557]], "relaxed_in": "r²SCAN", "starting_structure": "a measured one from the Crystallography Open Database"}, "ground_state": {"method": "r²SCAN", "program": "dft", "energy_above_hull_meV_per_atom": 0, "magnetic_order": "none"}, "notes_on_the_results": {"notes": ["The bands have a gap of 2.36 eV, against a gap of 2.32 eV without spin–orbit coupling.", "Within 0.3 eV of their bottom, the conduction bands have minima at Γ (one valley)."]}, "run_times": {"this_property": ["r²SCAN+SOC single point with band energies, 3 runs (14 atoms, 80 k-points): from 5 s (bands at 3 k-points) to 32 s (bands at 166 k-points) on 16 vCPUs (AMD EPYC), summing to 48 s.", "BoltzTraP2, band interpolation and Boltzmann transport (14 atoms, 10 bands, 181 irreducible k-points): 6 s on 4 vCPUs (Intel Xeon).", "BoltzTraP2, band interpolation and search for valleys (14 atoms, 10 bands, 181 irreducible k-points): 2 s on 4 vCPUs (Intel Xeon).", "Together these used 13 vCPU-minutes."]}}